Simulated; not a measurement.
{"formula": "Ta3VMn2", "space_group": "P4/mmm", "property": "magnetic ordering temperature, exchange couplings and magnons", "method": {"name": "r²SCAN linear response, with a classical Monte Carlo", "program": "The DFT code and UppASD 6.0.2"}, "notes": ["The spins are turned slightly, with all the electrons free to relax, and the energy is mapped on E = −Σ J e·e over pairs of unit vectors, so a positive J favours parallel spins.", "The model leaves out anisotropy, which can hold a collinear order against a small gain.", "The Curie–Weiss temperature is much rougher than an ordering temperature, and can have the wrong sign where couplings compete.", "A coupling's neighbours are the number of such pairs that an atom of its first site has, on average.", "The values leave out spin–orbit coupling."], "caution": "Some of these results are doubtful; see the notes after them.", "values": {"neel_temperature_K": null, "mean_field_temperature_K": null, "curie_weiss_temperature_K": -133, "model_keeps_the_order": false, "magnon_bandwidth_meV": null, "mean_spins_with_what_they_induce_μB": {"V": 0.51}, "chief_couplings": [{"pair": "V–V", "distance_Å": 3.06, "neighbours": 4, "spins": "opposed", "J_meV": -6.51}, {"pair": "V–V", "distance_Å": 4.33, "neighbours": 4, "spins": "parallel", "J_meV": 2.71}, {"pair": "V–V", "distance_Å": 6.13, "neighbours": 4, "spins": "parallel", "J_meV": -3.0}, {"pair": "V–V", "distance_Å": 6.85, "neighbours": 8, "spins": "opposed", "J_meV": 1.16}, {"pair": "V–V", "distance_Å": 8.67, "neighbours": 4, "spins": "parallel", "J_meV": -1.55}, {"pair": "V–V", "distance_Å": 9.19, "neighbours": 4, "spins": "opposed", "J_meV": -0.51}, {"pair": "V–V", "distance_Å": 10.32, "neighbours": 8, "spins": "opposed", "J_meV": -0.34}, {"pair": "V–V", "distance_Å": 11.05, "neighbours": 8, "spins": "opposed", "J_meV": 0.65}]}, "structure": {"cell": {"a": 3.064, "c": 9.363}, "sites": [["Ta", "1a", 0, 0, 0], ["Ta", "2g", 0, 0, 0.3238], ["V", "1d", 0.5, 0.5, 0.5], ["Mn", "2h", 0.5, 0.5, 0.1617]], "relaxed_in": "r²SCAN", "starting_structure": "a calculated one from the Alexandria database"}, "ground_state": {"method": "r²SCAN", "program": "dft", "energy_above_hull_meV_per_atom": 52, "magnetic_order": "antiferromagnetic", "kind_of_order_is_decided_in_this_method": null}, "notes_on_the_results": {"notes": ["The state that began with all its spins parallel has moments of quite other sizes, and lies 4.7 meV per spin above this order in r²SCAN, which is far less than in the model. So its spins don't follow the model, and none of these values can be relied on.", "In this calculation it is a metal.", "All of one atom's couplings add up to: V +10.4 meV. In such a sum each counts as positive where it favours this order. The model fades them out between 12 and 24 Å, and each sum is of the faded ones, though the chief couplings are given whole. Couplings that aren't listed change these sums markedly. In the model, parallel spins lie 22 meV per spin above this order, with the structure held.", "Cooled in UppASD, the model ends in a spiral or canted state, 12 meV per spin below this order. That gain is 70.5% of the cooled state's energy. In that state the V–V pairs at 6.85 Å that are opposed in this order have a mean cosine of +0.34, and the V–V pairs at 8.67 Å that are parallel in this order have a mean cosine of −0.90.", "In a classical Monte Carlo (UppASD) the cooled state orders at 87 K, against 136 K in mean field. Since that state isn't the collinear order that was calculated, neither of its temperatures is given as a value. Couplings from small turns may not hold so far from the calculated order, so they suggest only that turning some spins would lower it. In one direction its order has next to no stiffness, since its layers or chains are hardly coupled or since couplings cancel, and a lone layer or chain of such spins never quite orders. So the Monte Carlo's figure is only an estimate: the temperature at which the order spreads across the finite sample that was simulated, or across one of its layers. Whether and where the real crystal orders would depend on its anisotropy and on quantum fluctuations, which are left out.", "The response is on a k-mesh of 512 points, with a smearing of 0.1 eV.", "A metal's distant couplings converge slowly. In our test on 142 metals of up to 16 atoms, by the force theorem, a k-mesh 1.5 times as fine, with the couplings faded out by 36 Å, changed the mean-field temperature by a median 1%. It changed those stiffnesses and magnon speeds that we would give as values by a median 3%, and one in ten by over 14%, and it reversed the order's stability against small turns in 9 of the metals.", "The remaining notes are on the crystal's structure and ground state.", "Whether the kind of order is decided isn't given, since it didn't pass our checks.", "Only some starts reach its moments, and DFT often gives such a metal moments that the real one lacks, so this one's may not be real."]}, "run_times": {"this_property": ["r²SCAN single point (12 atoms, 72 k-points, spin-polarised, light settings): 18 s on 4 vCPUs (AMD EPYC).", "r²SCAN single point with exchange couplings (12 atoms, 512 k-points, spin-polarised): 18 min on 8 vCPUs (Intel Xeon).", "UppASD, classical Heisenberg Monte Carlo temperature scan with the model's ground state (2 spins and 668 couplings per cell, supercells of some thousands of spins): 17 min on 2 vCPUs (AMD EPYC).", "Together these used 3.0 vCPU-hours."]}}